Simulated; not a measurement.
{"formula": "W6B4C", "space_group": "Pbam", "property": "electric field gradients and quadrupole couplings", "method": {"name": "r²SCAN", "program": "dft", "known_error": "In our tests on 74 crystals, 83 quadrupole couplings of various elements lay typically 10% from the measured ones, and within 25% four times in five, though small ones can be far off."}, "notes": ["The gradients are for atoms at rest. Vzz is the tensor's principal value of largest size. A coupling is the size of eQVzz/h, for the isotope's tabulated quadrupole moment Q (Stone, IAEA, INDC(NDS)-0833, 2021). A site's number counts its element's sites in the structure's order.", "Spin–orbit coupling is left out, which can move the gradients at and beside W. In our tests it moved some heavy elements' by next to nothing, and Bi's in Bi₂Se₃ by over half.", "We haven't compared a gradient at W1, W2 and W3 with measurement, so the known error doesn't cover it."], "caution": "Some of these results are doubtful; see the notes after them.", "values": {"sites": {"W1": {"Vzz_1e21_V_per_m2": 9.83, "asymmetry": 0.69}, "W2": {"Vzz_1e21_V_per_m2": -24.4, "asymmetry": 0.17}, "W3": {"Vzz_1e21_V_per_m2": 13.2, "asymmetry": 0.46}, "B1": {"Vzz_1e21_V_per_m2": 0.6, "asymmetry": 0.39, "Vzz_axis": "at 52° to its shortest bond (to B)", "isotope": "11B", "quadrupole_coupling_size_MHz": 0.587, "highest_NQR_line_MHz": 0.301}, "B2": {"Vzz_1e21_V_per_m2": 0.4, "asymmetry": 0.95, "Vzz_axis": "along a", "isotope": "11B", "quadrupole_coupling_size_MHz": 0.394, "highest_NQR_line_MHz": 0.224}, "C": {"Vzz_1e21_V_per_m2": 0.37, "asymmetry": 0.95}}}, "structure": {"cell": {"a": 6.374, "b": 12.279, "c": 3.076}, "sites": [["W", "4g", 0.1387, 0.276, 0], ["W", "4g", 0.1887, 0.5515, 0], ["W", "4h", 0.0584, 0.8857, 0.5], ["B", "4h", 0.0741, 0.416, 0.5], ["B", "4h", 0.1362, 0.6899, 0.5], ["C", "2a", 0, 0, 0]], "relaxed_in": "r²SCAN", "starting_structure": "a calculated one from the Open Quantum Materials Database"}, "ground_state": {"method": "r²SCAN", "program": "dft", "energy_above_hull_meV_per_atom": 63, "magnetic_order": "none"}, "notes_on_the_results": {"notes": ["By Löwdin's projections, B1's p orbital along the axis of Vzz holds 0.82 electrons, and the two across it 0.93 each on average; B2's p orbital along the axis of Vzz holds 0.87 electrons, and the two across it 0.92 each on average. These counts move charge from anions to cations, so they compare only between sites with like neighbours, and to about 0.03 electron. In our tests an imbalance of under 0.2 electron followed the gradient poorly.", "At W1, W2, W3 and C, a coarser mesh of k-points may change the gradient by up to a quarter, or by 0.04 × 10²¹ V/m² where it is small.", "Where the asymmetry is near 1, Vzz's sign and axis say little."]}, "run_times": {"this_property": ["r²SCAN single point with electric field gradients, 2 runs (22 atoms): 11 s (360 k-points) and 19 s (784 k-points) on 16 vCPUs (AMD EPYC).", "r²SCAN single point (22 atoms, 360 k-points): 17 s on 16 vCPUs (AMD EPYC).", "Together these used 13 vCPU-minutes."]}}